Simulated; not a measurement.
{"formula": "LaBiO4", "space_group": "I4_1/a", "property": "electronic permittivity and Born charges", "method": {"name": "HSE06 perturbation theory, with the ions held, on the structure from r²SCAN", "program": "dft", "known_error": "In our tests of HSE06 on 19 crystals without moments, the electronic permittivity was typically 2% from the measured one, and at worst 35% too low."}, "notes": ["The indices and the reflectance, at normal incidence, hold well below the gap and above the vibrations, and the polarisability is by Clausius and Mossotti's relation. A single permittivity is a mean over directions, and the single index and the reflectance follow from the mean electronic permittivity. The principal indices are listed lowest first, and the birefringence is their spread.", "Tensors have x along a and y in the plane of a and b, and a Born tensor is that of the atom at its site's listed position, with a row for each direction of the field.", "The structure's stability wasn't tested in HSE06.", "The values leave out spin–orbit coupling.", "The remaining notes are on the crystal's structure and ground state.", "The gap in r²SCAN is typically 20 to 30% too narrow, by our tests."], "values": {"electronic_permittivity": 4.55, "refractive_index": 2.13, "principal_refractive_indices": [2.104, 2.147, 2.147], "birefringence": 0.043, "reflectance_below_the_gap": 0.131, "electronic_polarisability_Å3_per_formula_unit": 11.6, "electronic_permittivity_tensor": [[4.61, 0, 0], [0, 4.61, 0], [0, 0, 4.43]], "born_charges_e": [{"site": "La", "mean": 4.46, "tensor": [[4.62, -0.3, 0], [0.3, 4.62, 0], [0, 0, 4.15]]}, {"site": "Bi", "mean": 4.47, "tensor": [[4.34, 0.35, 0], [-0.35, 4.34, 0], [0, 0, 4.74]]}, {"site": "O", "mean": -2.23, "tensor": [[-2.15, 0.45, 0], [0.48, -2.33, 0.28], [-0.01, 0.46, -2.22]]}]}, "structure": {"origin_choice": 2, "cell": {"a": 5.54, "c": 11.72}, "sites": [["La", "4a", 0, 0.25, 0.125], ["Bi", "4b", 0, 0.25, 0.625], ["O", "16f", 0.1842, 0.002, 0.7165]], "relaxed_in": "r²SCAN", "starting_structure": "a guess, made by putting other elements into another crystal's structure, and relaxing or resizing it with learned potentials"}, "ground_state": {"method": "r²SCAN", "program": "dft", "energy_above_hull_meV_per_atom": 27, "magnetic_order": "none"}, "notes_on_the_results": {"notes": ["The remaining notes are on the crystal's structure and ground state.", "The crystal lies 27 meV per atom above another structure of this formula, one from our own calculations in space group P2_1/c."]}, "run_times": {"this_property": ["HSE06 single point (12 atoms, 32 k-points): 11 s on 16 vCPUs (AMD EPYC).", "HSE06 DFPT permittivity and Born charges with their ground state (12 atoms, 32 k-points, further k-points of its own for the field's response): 57 s on 16 vCPUs (AMD EPYC).", "Together these used 18 vCPU-minutes."]}}